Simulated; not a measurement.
{"formula": "Ni3IrGa2", "space_group": "P2/m", "property": "relaxed structure and formation energy", "method": {"name": "r²SCAN", "program": "dft", "known_error": "On magnetic metals in our tests, it missed measured formation enthalpies by 0.08 eV per atom and volumes by 2% on average. Its competing phases and elements may have used any of our builds. Put on one zero, their energies agreed within 0.13 meV per atom in nine of ten, but about one magnetic run in fifty ended in another state."}, "notes": ["A learned potential took the relaxation's first steps, and DFT finished it. No distortion of lower symmetry was looked for, except any that an order of spins or orbitals brings, so the crystal may be unstable against one.", "The values with spin–orbit coupling rest on a further run, with no atom moved and the spins started along c. All the others leave it out.", "The hull is built from a list of measured and predicted phases of these elements, in the same method. Most of those were relaxed by a learned potential and then loosely by DFT, which in a few left the potential's cell as it was.", "In our tests the cohesive energies of 22 transition metals missed by 0.4 eV per atom on average, and a compound carries its elements' errors in proportion.", "The states at the Fermi level are averaged over about 0.1 eV.", "A label such as Ni1 counts that element's sites, in the structure's order.", "The formation energy is relative to ferromagnetic fcc Ni, fcc Ir and α-Ga.", "Our list of phases has no other structure of this formula, so none was compared."], "caution": "Some of these results are doubtful; see the notes after them.", "structure": {"cell": {"a": 4.354, "b": 2.693, "c": 6.303, "beta": 99.48}, "sites": [["Ni", "1a", 0, 0, 0], ["Ni", "2m", 0.2597, 0, 0.6532], ["Ir", "1e", 0.5, 0.5, 0], ["Ga", "2n", 0.2215, 0.5, 0.3242]], "relaxed_in": "r²SCAN", "before_relaxation": {"source": "a calculated one from the Alexandria database", "space_group": "P2/m", "cell": {"a": 4.41, "b": 2.726, "c": 6.371, "beta": 99.69}, "sites": [["Ni", "1a", 0, 0, 0], ["Ni", "2m", 0.2554, 0, 0.6545], ["Ir", "1e", 0.5, 0.5, 0], ["Ga", "2n", 0.2258, 0.5, 0.3245]]}}, "values": {"formation_energy_eV_per_atom": -0.261, "energy_above_hull_meV_per_atom": 71, "cohesive_energy_eV_per_atom": 4.72, "band_gap_eV": 0.0, "states_at_fermi_level_per_eV_per_atom": 0.65, "unenhanced_sommerfeld_coefficient_mJ_per_K2_per_mol_of_atoms": 1.53, "density_g_per_cm3": 11.57, "volume_Å3_per_atom": 12.15, "magnetic_order": "ferromagnetic", "kind_of_order_is_decided_in_this_method": false, "net_moment_μB_per_formula_unit": 0.44, "formation_energy_with_spin_orbit_eV_per_atom": -0.265, "band_gap_with_spin_orbit_eV": 0.0, "states_at_fermi_level_with_spin_orbit_per_eV_per_atom": 0.69, "dimensions_of_bonding": 3, "is_polar": false, "nearest_neighbours_Å": {"Ni–Ga": 2.45, "Ir–Ga": 2.54}, "neighbours": {"Ni1": "4 Ga at 2.50 Å, 4 Ir at 2.56 Å and 4 Ni (2 at 2.62 and 2 at 2.69 Å) [cuboctahedron]", "Ni2": "6 Ga (2 at 2.45, 2 at 2.51 and 2 at 2.61 Å), 4 Ni (1 at 2.62, 2 at 2.69 and 1 at 2.72 Å) and 2 Ir at 2.63 Å", "Ir": "2 Ga at 2.54 Å, 8 Ni (4 at 2.56 and 4 at 2.63 Å) and 2 Ir at 2.69 Å [cuboctahedron]", "Ga": "8 Ni at 2.45 to 2.61 Å, 1 Ir at 2.54 Å and 2 Ga at 2.69 Å"}, "lowest_mixture_of_other_formulas": [{"formula": "Ni3Ga", "space_group": "Pm-3m", "share_of_atoms": 0.667, "formation_energy_eV_per_atom": -0.278, "structure_is_from": "the Materials Project"}, {"formula": "IrGa", "space_group": "C2/m", "share_of_atoms": 0.333, "formation_energy_eV_per_atom": -0.441, "structure_is_by_analogy": true}], "energy_above_that_mixture_meV_per_atom": 71}, "notes_on_the_results": {"notes": ["The IrGa in the mixture lies 11 meV per atom below a measured form, which is in space group Pm-3m (COD 1523837).", "The magnetic order is undecided, since the lowest states are too close to rank with confidence. DFT often gives a metal weak moments that the real one lacks, so this one's may not be real.", "Spin–orbit coupling takes its largest spin moment from 0.20 to 0.13 μB."]}, "run_times": {"relaxation_and_ground_state": ["The learned potential PET-OMat, first guess at the structure, which DFT may not use (6 atoms): 12 s on 4 vCPUs (AMD EPYC).", "r²SCAN single point, 8 runs (6 atoms): from 9 s (120 k-points, spin-polarised) to 17 s (512 k-points, spin-polarised, light settings) on 4 vCPUs (AMD EPYC), summing to 1.8 min.", "r²SCAN single point, 11 runs (spin-polarised): from 11 s (12 atoms, 252 k-points, light settings) to 46 s (24 atoms, 128 k-points, light settings) on 16 vCPUs (AMD EPYC), summing to 3.5 min.", "r²SCAN relaxation, 2 runs (spin-polarised): 17 s (6 atoms, 490 k-points, 6 steps) and 69 s (12 atoms, 600 k-points, 5 steps) on 16 vCPUs (AMD EPYC).", "r²SCAN single point with band energies (6 atoms, 1,200 k-points, bands at 742 k-points, spin-polarised): 27 s on 16 vCPUs (AMD EPYC).", "r²SCAN single point with density of states (6 atoms, 252 k-points, 2,016-point k-mesh for the density of states, spin-polarised): 14 s on 16 vCPUs (AMD EPYC).", "r²SCAN+SOC single point with density of states (6 atoms, 252 k-points, 2,016-point k-mesh for the density of states): 46 s on 16 vCPUs (AMD EPYC).", "Together these used 1.8 vCPU-hours."]}}